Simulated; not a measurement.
{"formula": "RbY3F10", "space_group": "Fm-3m", "property": "elastic stiffness", "method": {"name": "r²SCAN, from the stresses under strains of about 1% with the atoms relaxed, at 0 K", "program": "dft", "known_error": "In our tests of r²SCAN on semiconductors and insulators without moments, the bulk modulus was typically 6% from the measured one (167 crystals), and the shear modulus 4%, mostly too high (57)."}, "notes": ["The constants are the independent ones, in Voigt's notation.", "The first three moduli are a polycrystal's, as Hill's means of Reuss's and Voigt's bounds, and they give the sound speeds and the Debye temperature. The hydrostatic bulk modulus is a single crystal's, in the limit of zero pressure. The minimum conductivity is Cahill's estimate of what vibrations alone would carry in the same solid fully disordered, at high temperature, and isn't the crystal's.", "An elastically stable crystal can still have unstable vibrations.", "The remaining notes are on the crystal's structure and ground state.", "The gap of a halide in r²SCAN is typically 25 to 35% too narrow, by our tests."], "structure": {"cell": {"a": 11.589}, "sites": [["Rb", "8c", 0.25, 0.25, 0.25], ["Y", "24e", 0.2599, 0, 0], ["F", "32f", 0.3893, 0.3893, 0.3893], ["F", "48h", 0, 0.1655, 0.1655]], "relaxed_in": "r²SCAN", "starting_structure": "a calculated one from the Materials Cloud three-dimensional crystals database, as copied in the data set Massive Atomic Diversity"}, "values": {"bulk_modulus_GPa": 95.7, "shear_modulus_GPa": 46.6, "young_modulus_GPa": 120, "poisson_ratio": 0.29, "elastically_stable": true, "elastic_constants_GPa": {"C11": 154, "C12": 66.7, "C44": 48.8}, "density_g_per_cm3": 4.63, "hydrostatic_bulk_modulus_GPa": 95.7, "bulk_modulus_bounds_GPa": [95.7, 95.7], "shear_modulus_bounds_GPa": [46.5, 46.7], "universal_anisotropy_index": 0.02, "bulk_over_shear_modulus": 2.05, "young_moduli_along_x_y_z_GPa": [113, 113, 113], "linear_compressibilities_along_x_y_z_per_TPa": [3.48, 3.48, 3.48], "longitudinal_sound_speed_km_per_s": 5.84, "transverse_sound_speed_km_per_s": 3.17, "mean_sound_speed_km_per_s": 3.54, "debye_temperature_K": 438, "minimum_lattice_thermal_conductivity_W_per_m_K": 1.2}, "ground_state": {"method": "r²SCAN", "program": "dft", "energy_above_hull_meV_per_atom": 0, "magnetic_order": "none"}, "run_times": {"this_property": ["r²SCAN relaxation in a fixed cell for the elastic constants, 2 runs (28 atoms, 4×4×4 k-mesh, 4 steps): 16 to 21 s each on 16 vCPUs (AMD EPYC)."]}}